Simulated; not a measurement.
{"formula": "Zr2Cu", "space_group": "I4/mmm", "property": "shifts of the vibrations at Γ with pressure", "method": {"name": "harmonic modes at Γ, from force constants by perturbation theory in r²SCAN, in cells with 2% less and more volume, with the shape and atoms relaxed", "program": "The DFT code, with our own scripts for the modes and their slopes", "known_error": "In our only test on a metal, Sb, the slope was nearly twice the measured one, while in 14 insulators without moments, half of 62 measured slopes, all under 10 cm⁻¹ per GPa, were met within 0.4."}, "notes": ["A Grüneisen parameter is −d ln ν/d ln V, and a slope is that times the frequency over the bulk modulus, both at zero pressure and 0 K.", "In our tests, two codes' Grüneisen parameters differed by up to 0.15 for lines above 170 cm⁻¹, and mostly by up to 0.4 for those from 90 to 150, and none under 90 was compared. For a line near 90 cm⁻¹ that pressure softens fast, they were −5.9 and −4.4.", "In our tests on 20 non-magnetic metals in r²SCAN, 1.5 times the k-points along each axis changed the highest line's Grüneisen parameter by 3% or less in 18, and by 10 and 14% in the other two.", "The k-points can move a metal's low modes far: in our tests a denser mesh raised one by half in one metal, and made a large imaginary one real in another."], "caution": "Some of these results are doubtful; see the notes after them.", "structure": {"cell": {"a": 3.218, "c": 11.191}, "sites": [["Zr", "4e", 0, 0, 0.3463], ["Cu", "2a", 0, 0, 0]], "relaxed_in": "r²SCAN", "starting_structure": "a measured one from the Crystallography Open Database"}, "values": {"highest_mode_slope_cm-1_per_GPa": 3.0, "highest_mode_gruneisen_parameter": 1.59, "least_gruneisen_parameter_of_modes_from_50_cm-1": 1.0, "modes": [{"frequency_cm-1": 126, "symmetry": "A2u", "allowed_in": "infrared", "gruneisen_parameter": 2.7, "slope_cm-1_per_GPa": 3.0, "kinetic_energy_and_motion": "Cu 74%, Zr 26%"}, {"frequency_cm-1": 142, "symmetry": "Eu", "allowed_in": "infrared", "gruneisen_parameter": 2.0, "slope_cm-1_per_GPa": 2.5, "kinetic_energy_and_motion": "Cu 74%, Zr 26%"}, {"frequency_cm-1": 157, "symmetry": "Eg", "allowed_in": "Raman", "gruneisen_parameter": 1.0, "slope_cm-1_per_GPa": 1.4, "kinetic_energy_and_motion": "Zr 100%"}, {"frequency_cm-1": 213, "symmetry": "A1g", "allowed_in": "Raman", "gruneisen_parameter": 1.59, "slope_cm-1_per_GPa": 3.0, "kinetic_energy_and_motion": "Zr 100%"}], "bulk_modulus_GPa": 114, "percent_change_of_axes_for_1_percent_of_volume": {"a": 0.33, "c": 0.35}}, "ground_state": {"method": "r²SCAN", "program": "dft", "energy_above_hull_meV_per_atom": 0, "magnetic_order": "none"}, "notes_on_the_results": {"notes": ["If it's really a metal, free electrons largely hide the infrared lines.", "A separate calculation of its harmonic spectrum, by frozen waves, found no imaginary mode at its own wavevectors.", "The remaining notes are on the crystal's structure and ground state.", "Learned potentials relaxed some other structures of this formula and put them higher, and DFT didn't calculate them, so one may still be lower."]}, "run_times": {"this_property": ["r²SCAN relaxation in a fixed cell, 5 runs (3 atoms, 3,888 k-points): from 7 s (1 step) to 14 s (3 steps) on 16 vCPUs (AMD EPYC), summing to 45 s.", "r²SCAN DFPT Γ-point phonons with their ground state, 3 runs (3 atoms, 3,456 k-points): 5.9 to 6.5 min each on 16 vCPUs (AMD EPYC), summing to 19 min.", "Together these used 5.1 vCPU-hours."]}}